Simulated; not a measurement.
{"formula": "RbFeP2O7", "space_group": "P2_1/c", "property": "relaxed structure and formation energy", "method": {"name": "r²SCAN+U (U = 2.5 eV on Fe)", "program": "dft", "known_error": "On oxides and halides with a U in our tests, it missed measured formation enthalpies by 0.03 eV per atom and volumes by 1% on average. Its competing phases and elements may have used one too. Put on one zero, their energies agreed within 0.13 meV per atom in nine of ten, but about one magnetic run in fifty ended in another state."}, "notes": ["The hull is built from a list of measured and predicted phases of these elements, in the same method. Most of those were relaxed by a learned potential and then loosely by DFT, which in a few left the potential's cell as it was.", "The energies of the metals with a U, and of O₂, F₂ and Cl₂, each have a shift that is fitted to measured formation enthalpies.", "A label such as P1 counts that element's sites, in the structure's order.", "The formation energy is relative to bcc Rb, Fe's fitted energy, black P (measured enthalpies usually start from red P or else from white P, which lies higher) and O₂'s fitted energy.", "Our list of phases has no other structure of this formula, so none was compared.", "In our tests on oxides, the gap in r²SCAN with a U missed measured ones by 0.5 eV on average, and was about as often too wide as too narrow.", "r²SCAN+U can choose the wrong magnetic order, or give one to a crystal that really has none."], "structure": {"cell": {"a": 7.509, "b": 10.04, "c": 8.317, "beta": 105.71}, "sites": [["Rb", "4e", 0.185, 0.1862, 0.0498], ["Fe", "4e", 0.2373, 0.5996, 0.2595], ["P", "4e", 0.1326, 0.5952, 0.8318], ["P", "4e", 0.4347, 0.6333, 0.6871], ["O", "4e", 0.0036, 0.5039, 0.2731], ["O", "4e", 0.0859, 0.7347, 0.7607], ["O", "4e", 0.149, 0.5869, 0.0152], ["O", "4e", 0.3208, 0.6044, 0.5109], ["O", "4e", 0.3319, 0.5556, 0.8075], ["O", "4e", 0.371, 0.0761, 0.77], ["O", "4e", 0.444, 0.7201, 0.2369]], "relaxed_in": "r²SCAN+U (U = 2.5 eV on Fe)", "before_relaxation": {"source": "a measured one from the Crystallography Open Database", "space_group": "P2_1/c", "cell": {"a": 7.495, "b": 9.98, "c": 8.277, "beta": 105.68}, "sites": [["Rb", "4e", 0.1856, 0.1886, 0.0463], ["Fe", "4e", 0.2324, 0.6, 0.2594], ["P", "4e", 0.1254, 0.5969, 0.8313], ["P", "4e", 0.4293, 0.6302, 0.6812], ["O", "4e", 0.011, 0.506, 0.275], ["O", "4e", 0.085, 0.736, 0.751], ["O", "4e", 0.145, 0.589, 0.015], ["O", "4e", 0.313, 0.607, 0.501], ["O", "4e", 0.327, 0.555, 0.793], ["O", "4e", 0.37, 0.07, 0.781], ["O", "4e", 0.434, 0.724, 0.239]]}}, "values": {"formation_energy_eV_per_atom": -2.406, "energy_above_hull_meV_per_atom": 0, "band_gap_eV": 2.86, "gap_is_direct": true, "least_direct_gap_eV": 2.86, "density_g_per_cm3": 3.47, "volume_Å3_per_atom": 13.72, "magnetic_order": "antiferromagnetic", "kind_of_order_is_decided_in_this_method": true, "net_moment_μB_per_formula_unit": 0.0, "dimensions_of_bonding": 3, "is_polar": false, "nearest_neighbours_Å": {"P–O": 1.5, "Fe–O": 1.96, "Rb–O": 2.86}, "neighbours": {"Rb": "10 O at 2.86 to 3.32 Å [1 more O at 3.78 Å]", "Fe": "6 O at 1.96 to 2.03 Å [FeO₆ octahedron, angles 84 to 98°]", "P1 and P2": "4 O at 1.50 to 1.62 Å", "O1, O2 and O6": "1 P at 1.52 Å, 1 Fe at 2.02 to 2.03 Å (P–O–Fe 134 to 141°) and 2 Rb at 2.86 to 3.22 Å", "O3 and O4": "1 P at 1.50 to 1.51 Å, 1 Fe at 1.96 to 2.01 Å (P–O–Fe 161 to 164°) and 1 Rb at 3.14 to 3.32 Å", "O5": "2 P at 1.61 and 1.62 Å (125° apart) and 1 Rb at 3.23 Å", "O7": "1 P at 1.53 Å, 1 Fe at 2.02 Å (P–O–Fe 129°) and 1 Rb at 2.89 Å"}, "shortest_distances_of_other_pairs_Å": {"Rb–P": 3.53, "Rb–Fe": 3.84}, "lowest_mixture_of_other_formulas": [{"formula": "FePO4", "space_group": "P-1", "share_of_atoms": 0.545, "formation_energy_eV_per_atom": -2.197, "structure_is_from": "the Materials Project"}, {"formula": "RbPO3", "space_group": "P2_1/c", "share_of_atoms": 0.455, "formation_energy_eV_per_atom": -2.535, "structure_is_from": "the Materials Project"}], "energy_above_that_mixture_meV_per_atom": -55}, "measured": ["Measured at 293 K: a = 7.495 Å, b = 9.980 Å, c = 8.277 Å and β = 105.68° (European Journal of Solid State and Inorganic Chemistry 28, 493, 1991; COD 4030280). The relaxed volume is 1.3% larger. In the measured cell, the relaxed fractional coordinates put every atom within 0.12 Å of its measured place.", "Measured: volume 13.55 Å³/atom (293 K, diffraction)."], "notes_on_the_results": {"notes": ["DFT reaches this structure both by itself and after a learned potential has taken the relaxation's first steps. No distortion of lower symmetry was looked for, except any that an order of spins or orbitals brings, so the crystal may be unstable against one.", "Through its 6 O, Fe shares corners with 6 P. Through its 4 O, each P shares corners with 3 Fe and 1 P (P–O–P 125°). That count leaves out Rb.", "The FePO₄ in the mixture lies 17 meV per atom below a measured form, which is in space group P3_121 (COD 1518115).", "The relaxed crystal is itself among the listed phases, one from the Materials Project, and the Materials Project or the COD lists a sample in its space group.", "Occupations of the d shells' natural orbitals, out of 1 for each spin, with U = 2.5 eV on Fe: Fe, majority 1.00, 0.99 × 4 and minority 0.22, 0.20, 0.10, 0.09, 0.07.", "The band gap is direct, at the zone-boundary point k = (0.5, 0, 0). The conduction bands are as low at the zone-boundary point k = (0, 0.5, 0.5), to within 0.01 eV. Here k is in the reciprocal axes of the conventional cell."]}, "run_times": {"relaxation_and_ground_state": ["The learned potential PET-OMat, first guess at the structure, which DFT may not use (44 atoms): 13 s on 4 vCPUs (AMD EPYC).", "r²SCAN+U single point, 22 runs: from 9 s (44 atoms, 20 k-points, light settings) to 52 s (44 atoms, 72 k-points, spin-polarised) on 16 vCPUs (AMD EPYC), summing to 8.4 min.", "r²SCAN+U relaxation, 2 runs (44 atoms, spin-polarised): 27 s (12 k-points, 7 steps) and 49 s (20 k-points, 8 steps) on 16 vCPUs (AMD EPYC).", "r²SCAN+U single point with band energies, 2 runs (44 atoms, 72 k-points, spin-polarised): 94 s (bands at 46 k-points) and 2.1 min (bands at 97 k-points) on 16 vCPUs (AMD EPYC).", "Together these used 3.6 vCPU-hours."]}}